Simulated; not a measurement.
{"formula": "Y8GeAs3Se4", "space_group": "R-3m", "property": "plasma frequency and Fermi velocity", "method": {"name": "r²SCAN", "program": "The DFT code and BoltzTraP2 26.3.1", "known_error": "In our tests on 28 metals, its plasma frequencies missed the measured ones by 13% in the median and were mostly too high, most of all in the magnets Fe and FeSn, at 1.7 and 2.6 times the measured."}, "notes": ["BoltzTraP2 interpolated the bands from 146 irreducible k-points. The sums over the Fermi surface are at 300 K, without spin–orbit coupling. The plasma frequency is Drude's, unscreened. All electrons are taken to have one mean free path λ, which isn't calculated. Correlations that make electrons heavier are left out."], "values": {"plasma_frequency_eV": 4.34, "rms_fermi_velocity_1e5_m_per_s": 7.85, "resistivity_times_mean_free_path_1e-16_ohm_m2": 21.1, "lowest_plasma_frequency_eV": 4.14, "highest_plasma_frequency_eV": 4.43, "resistivity_times_mean_free_path_along_best_axis_1e-16_ohm_m2": 20.6, "resistivity_times_mean_free_path_along_worst_axis_1e-16_ohm_m2": 22.3}, "structure": {"cell": {"a": 8.211, "c": 20.162}, "sites": [["Y", "6c", 0, 0, 0.2542], ["Y", "18h", 0.1652, 0.8348, 0.0789], ["Ge", "3a", 0, 0, 0], ["As", "9e", 0.5, 0, 0], ["Se", "3b", 0, 0, 0.5], ["Se", "9d", 0.5, 0, 0.5]], "relaxed_in": "r²SCAN", "starting_structure": "a calculated one from the Alexandria database"}, "ground_state": {"method": "r²SCAN", "program": "dft", "energy_above_hull_meV_per_atom": 0, "magnetic_order": "none"}, "notes_on_the_results": {"notes": ["The plasma frequency is 4.43 eV in the ab plane and 4.14 along c, with a root mean square of 4.34. On their own k-mesh, these sums have 0.29 states per eV and atom at the Fermi level.", "The resistivity times λ is 20.6 × 10⁻¹⁶ Ω m² in the ab plane and 22.3 along c, with a harmonic mean of 21.1."]}, "run_times": {"this_property": ["r²SCAN single point with band energies, 5 runs (16 atoms, 5×5×5 k-mesh): from 9 s (bands at 32 k-points) to 38 s (bands at 320 k-points) on 16 vCPUs (AMD EPYC), summing to 2.0 min.", "BoltzTraP2, band interpolation and Boltzmann transport, 3 runs (16 atoms, 6 bands): from 4 s (32 irreducible k-points) to 6 s (146 irreducible k-points) on 4 vCPUs (AMD EPYC), summing to 14 s.", "Together these used 34 vCPU-minutes."]}}